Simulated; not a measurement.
{"formula": "FeSb2S4", "space_group": "Pnma", "property": "relaxed structure and ground state", "method": {"name": "MS2", "program": "VASP 6.6.1", "in_general": "The crystal is relaxed with density functional theory in VASP, a plane-wave PAW code, using MS2, a meta-GGA functional, with spin. DFT starts from a learned potential's guess (PET-MAD or PET-OMat) where that lies near the starting structure, and from the starting structure too where the guess goes far. A few collinear magnetic orders are tried wherever a moment survives, and the relaxation keeps the starting symmetry unless such an order lowers it. All this is at 0 K, for perfectly ordered crystals, without zero-point energy, spin–orbit coupling, a Hubbard U or long-range dispersion forces. VASP gives the energies, forces and stresses, and our own optimiser moves the atoms and the cell, with the stress corrected for the finite cutoff. In our tests, runs on one structure settled in states up to 0.17 eV per atom apart, and volumes were up to 8% too small."}, "structure": {"cell": {"a": 11.182, "b": 3.656, "c": 13.678}, "sites": [["Fe", "4c", 0.1694, 0.25, 0.1588], ["Sb", "4c", 0.0373, 0.25, 0.6114], ["Sb", "4c", 0.3526, 0.25, 0.4237], ["S", "4c", 0.0868, 0.25, 0.3113], ["S", "4c", 0.2137, 0.25, 0.7195], ["S", "4c", 0.2695, 0.25, 0.0123], ["S", "4c", 0.4426, 0.25, 0.5958]], "relaxed_in": "MS2", "starting_structure": "a measured one from the Crystallography Open Database", "before_relaxation": {"space_group": "Pnma", "cell": {"a": 11.401, "b": 3.758, "c": 14.148}, "sites": [["Fe", "4c", 0.1834, 0.25, 0.1652], ["Sb", "4c", 0.0388, 0.25, 0.6145], ["Sb", "4c", 0.3554, 0.25, 0.4371], ["S", "4c", 0.078, 0.25, 0.3158], ["S", "4c", 0.1955, 0.25, 0.7298], ["S", "4c", 0.2764, 0.25, 0.0055], ["S", "4c", 0.4506, 0.25, 0.5954]]}}, "values": {"volume_Å3_per_atom": 19.97, "density_g_per_cm3": 5.08, "formation_energy_eV_per_atom": -0.335, "band_gap_eV": 0.72, "least_direct_gap_eV": 1.14, "magnetic_order": "none"}, "measured": ["Measured at an unlisted temperature: a = 11.401 Å, b = 3.758 Å and c = 14.148 Å (Lemoine et al., Acta Crystallographica C, 1991; COD 9011372). The relaxed volume is 7.8% smaller. In the measured cell, the relaxed fractional coordinates put every atom within 0.26 Å of its measured place. One Fe atom's 6 nearest S in the measured crystal lie at a mean of 2.53 Å, and in the relaxed one the same atoms lie at a mean of 2.35 Å. Either the calculation or the measurement may be at fault, since published coordinates are often much less sure than the cell."], "notes_on_the_results": {"notes": ["Relaxed FeSb₂S₄: space group Pnma, 28 atoms in the primitive cell, 19.97 Å³ per atom, 5.08 g/cm³", "Neighbours: Fe has 6 S at 2.28 to 2.40 Å [FeS₆ octahedron, angles 80 to 101°]. Sb1 has 5 S (1 at 2.47, 2 at 2.53 and 2 at 3.14 Å) [SbS₃ trigonal pyramid; 1 more S at 3.44 Å]. Sb2 has 5 S (1 at 2.56, 2 at 2.58 and 2 at 2.94 Å) [3 more S at 3.35 to 3.42 Å]. S1 has 1 Fe at 2.28 Å and 2 Sb at 2.53 Å. S2 has 2 Fe at 2.40 Å and 1 Sb at 2.47 Å. S3 has 1 Fe at 2.30 Å and 4 Sb (2 at 2.58 and 2 at 3.14 Å). S4 has 2 Fe at 2.38 Å and 3 Sb (1 at 2.56 and 2 at 2.94 Å). The shortest Sb–Sb distance is 3.65 Å, Fe–Fe 3.66 Å and Fe–Sb 3.71 Å.", "Formation energy: −0.335 eV per atom, from ferromagnetic bcc Fe (space group Im-3m), rhombohedral Sb (space group R-3m) and orthorhombic S₈ (space group Fddd).", "Magnetism: no moments.", "This is the lowest state found from 11 collinear starts. On the structure relaxed from parallel spins, rougher runs with fewer k-points give the states these energies in meV per Fe, by the share of Fe–Fe pairs that are opposed: all at 3.75 Å, all at 6.21 Å and half at 6.52 Å (3.3 μB on Fe), −33; all at 3.75 Å, half at 6.21 Å and half at 6.52 Å (3.3 μB on Fe), −32; all at 3.75 Å, none at 6.21 Å and half at 6.52 Å (3.3 μB on Fe), −31; none at 3.75 Å, half at 6.21 Å and all at 6.52 Å (3.3 μB on Fe), −21; parallel (3.3 μB on Fe), 0. With each relaxed and with the full k-points, this state lies 362 meV per Fe below parallel spins. The list leaves out further states, from −20 up.", "Band gap (MS2): 0.72 eV, indirect, from Γ to a point near k = (0.33, 0.5, 0.12). The least direct gap is 1.14 eV, at Γ. Here k is in the reciprocal axes of the conventional cell."]}, "run_times": {"this_calculation": ["The learned potential PET-OMat, first guess at the structure, which DFT may not use (28 atoms): 8 s on 4 vCPUs (Intel Xeon).", "VASP, MS2 single point, 14 runs (spin-polarised): from 9.9 min (28 atoms, 8 k-points, light settings) to 1.7 h (56 atoms, 12 k-points, light settings) on 16 vCPUs, summing to 8.9 h.", "VASP, MS2 single point (28 atoms, 20 k-points, light settings): 24 min on 4 vCPUs (AMD EPYC).", "The learned potential PET-OMat, finite-difference Hessian to precondition DFT's relaxation, 6 runs: from 10 s (28 atoms) to 17 s (56 atoms) on 4 vCPUs, summing to 81 s.", "VASP, MS2 relaxation, 4 runs (spin-polarised): from 41 min (28 atoms, 40 k-points, 3 steps) to 8.5 h (56 atoms, 12 k-points, 7 steps) on 32 vCPUs, summing to 16 h.", "VASP, MS2 relaxation, 2 runs (28 atoms): 36 min (40 k-points, 3 steps) and 2.2 h (20 k-points, 11 steps) on 16 vCPUs.", "VASP, MS2 single point, unfinished (28 atoms, 60 k-points, spin-polarised, light settings): 6.0 h on 16 vCPUs (Intel Xeon).", "VASP, MS2 single point with band energies (28 atoms, 40 k-points, bands at 156 k-points): 74 min on 16 vCPUs (AMD EPYC).", "Together these used 829 vCPU-hours."]}}